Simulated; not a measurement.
{"formula": "Ti8VSn2", "space_group": "Immm", "property": "orbital make-up of the electronic states", "method": {"name": "r²SCAN, with Löwdin's projections of the states", "program": "our DFT code", "known_error": "In our tests on 61 crystals, our DFT code and VASP agreed within 0.05 eV on a centre and 1 point on a share nine times in ten, but another choice of orbitals often changes a share by 10 to 60% of itself, and typically moves a centre by 0.1 eV, or by 0.3 for an early metal's d and 0.7 for a metal's p."}, "notes": ["Our DFT code projects the states on free atoms' orbitals, made orthogonal by Löwdin's method, and our own script averages over energy, so counts and shares are approximate.", "A shell's centre is the mean energy of the middle 80% of its filled states, over all its element's atoms, and its marks are the means around their 10% and 90% points. Its count includes its share of the bonds, so a formally empty shell has one too.", "Energies are from the Fermi level, and states are counted down to −17 eV. A shell may have gaps between its marks, so its centre is a mean and needn't be a level. Weight in a distant band can pull a mark far out, and the centre too.", "Densities of states are of both spins, and are converged to about 5%, except beside narrow peaks and in dips. Those at the Fermi level are averaged over about 0.1 eV, so beside a steep edge they take in its tail.", "The rest of the states lies in shells that aren't named, such as most elements' outer s, or in no orbital, as between the atoms. Most metals' empty p shells aren't projected on, so their neighbours' counts and shares take in part of that weight.", "These states are calculated without spin–orbit coupling, which would split Sn 5p.", "The remaining notes are on the crystal's structure and ground state.", "r²SCAN can give a metal moments that are too large, or that the real one lacks, and can choose the wrong order."], "caution": "The crystal's structure or ground state is in some doubt; see the notes after the results.", "values": {"filled_shells": {"Ti 3d": {"electrons_per_atom": 3.0, "centre_eV": -1.33, "lower_mark_eV": -3.1, "upper_mark_eV": -0.3}, "V 3d": {"electrons_per_atom": 4.0, "centre_eV": -1.54, "lower_mark_eV": -2.4, "upper_mark_eV": -0.7}, "Sn 5s": {"electrons_per_atom": 1.4, "centre_eV": -8.28, "lower_mark_eV": -9.1, "upper_mark_eV": -5.5}, "Sn 5p": {"electrons_per_atom": 3.3, "centre_eV": -3.11, "lower_mark_eV": -4.7, "upper_mark_eV": -1.4}}, "states_at_the_fermi_level_per_eV_per_atom": 0.7, "mean_states_per_eV_per_atom_in_ranges_from_the_fermi_level": {"−1.5 to 0 eV": 1.11, "−0.3 to 0 eV": 0.81, "0 to 0.3 eV": 0.73, "0 to 1.5 eV": 1.09}, "shares_at_the_fermi_level_percent": {"Ti 3d": 85, "V 3d": 5, "Sn 5p": 3, "the rest": 7}, "states_at_the_fermi_level_per_eV_per_atom_of_its_element": {"Ti 3d": 0.82, "V 3d": 0.36, "Sn 5s": 0.007, "Sn 5p": 0.11}}, "structure": {"cell": {"a": 4.739, "b": 6.289, "c": 13.142}, "sites": [["Ti", "4g", 0, 0.2637, 0], ["Ti", "4i", 0, 0, 0.1674], ["Ti", "8l", 0, 0.2229, 0.3719], ["V", "2b", 0, 0.5, 0.5], ["Sn", "4j", 0.5, 0, 0.308]], "relaxed_in": "r²SCAN", "starting_structure": "a calculated one from the Alexandria database"}, "ground_state": {"method": "r²SCAN", "program": "our DFT code", "energy_above_hull_meV_per_atom": 68, "magnetic_order": "antiferromagnetic"}, "notes_on_the_results": {"notes": ["Within 1.5 eV of the Fermi level the density of states, per eV and atom and averaged over about 0.1 eV, is highest (1.53) at −0.90 eV. It stays above half of that from −2.48 to −0.12 eV, which reaches beyond those 1.5 eV. Within 1.5 eV of the Fermi level it is lowest (0.70) at +0.10 eV.", "The remaining notes are on the crystal's structure and ground state.", "In its magnetic order, a distortion shifts atoms by up to 0.01 Å, which is averaged out in the structure that is given."]}, "run_times": {"this_property": ["Our DFT code, r²SCAN single point with density of states (22 atoms, 8×8×8 k-mesh, 15×15×15 k-mesh for the density of states, spin-polarised): 8.6 min on 16 vCPUs (AMD EPYC)."]}}